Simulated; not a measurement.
{"formula": "Li3DyY2S6", "space_group": "C2/m", "property": "relaxed structure and formation energy", "method": {"name": "r²SCAN", "program": "our DFT code", "known_error": "On compounds of trivalent lanthanides with 4f in the core in our tests, it missed measured volumes by 1.5% and five formation enthalpies by 0.1 eV per atom on average. Its competing phases and elements may have used any of our builds. Put on one zero, their energies agreed within 0.13 meV per atom in nine of ten, but about one magnetic run in fifty ended in another state."}, "notes": ["A learned potential took the relaxation's first steps, and DFT finished it. No distortion of lower symmetry was looked for, except any that an order of spins or orbitals brings, so the crystal may be unstable against one.", "The hull is built from a list of measured and predicted phases of these elements, in the same method. Most of those were relaxed by a learned potential and then loosely by DFT, which in a few left the potential's cell as it was.", "A label such as Li1 counts that element's sites, in the structure's order.", "The formation energy is relative to bcc Li, hcp Dy (taken without spin, though weak 5d moments would lower that metal by about 20 meV per atom in r²SCAN with 4f frozen), hcp Y (ferromagnetic in r²SCAN, unlike the real metal; the moments lower that metal by about 40 meV per Y atom) and orthorhombic S₈.", "Our list of phases has no other structure of this formula, so none was compared.", "Dy is calculated as trivalent, with its 4f electrons held in the core, so their moment and levels are left out. Its PAW file is pslibrary's, regenerated with an added f projector that was set by agreement with VASP.", "Holding 4f in the core leaves false steps in formation energy from one lanthanide to the next. The energy above the hull mostly cancels these steps. A frozen 4f shell overstates the lanthanides' contraction. In our r²SCAN tests against measured cells, insulators' volumes were typically 2% too large with Pr or Nd and 1 to 2% too small with Dy to Tm, against 0.5% too large with Y, La or Lu.", "The gap in r²SCAN is usually too narrow, but the 4f levels that are left out, above all Pr's and Tb's, can really lie inside a wide gap, and make the real one narrower still."], "structure": {"cell": {"a": 6.767, "b": 11.722, "c": 6.573, "beta": 110.07}, "sites": [["Li", "2a", 0, 0, 0], ["Li", "4g", 0, 0.3334, 0], ["Dy", "2d", 0, 0.5, 0.5], ["Y", "4h", 0, 0.1667, 0.5], ["S", "4i", 0.2502, 0, 0.7496], ["S", "8j", 0.2503, 0.1665, 0.2504]], "relaxed_in": "r²SCAN", "before_relaxation": {"source": "a calculated one from the Alexandria database", "space_group": "C2/m", "cell": {"a": 6.782, "b": 11.747, "c": 6.578, "beta": 110.1}, "sites": [["Li", "2a", 0, 0, 0], ["Li", "4g", 0, 0.3331, 0], ["Dy", "2d", 0, 0.5, 0.5], ["Y", "4h", 0, 0.1666, 0.5], ["S", "4i", 0.2506, 0, 0.7508], ["S", "8j", 0.2499, 0.1665, 0.2491]]}}, "values": {"formation_energy_eV_per_atom": -2.124, "energy_above_hull_meV_per_atom": 0, "band_gap_eV": 2.36, "gap_is_direct": false, "least_direct_gap_eV": 2.84, "density_g_per_cm3": 3.75, "volume_Å3_per_atom": 20.4, "magnetic_order_without_4f_moments": "none", "dimensions_of_bonding": 3, "is_polar": false, "nearest_neighbours_Å": {"Dy–S": 2.73, "Li–S": 2.73, "Y–S": 2.73}, "neighbours": {"Li1": "6 S (4 at 2.73 and 2 at 2.74 Å) [LiS₆ octahedron]", "Li2": "6 S (4 at 2.73 and 2 at 2.74 Å) [LiS₆ octahedron]", "Dy": "6 S at 2.73 Å [DyS₆ octahedron]", "Y": "6 S at 2.73 Å [YS₆ octahedron]", "S1": "1 Dy at 2.73 Å, 2 Y at 2.73 Å and 3 Li (2 at 2.73 and 1 at 2.74 Å)", "S2": "1 Dy at 2.73 Å, 2 Y at 2.73 Å and 3 Li (2 at 2.73 and 1 at 2.74 Å)"}, "shortest_distances_of_other_pairs_Å": {"Li–Dy": 3.82, "Li–Y": 3.82, "Li–Li": 3.9, "Dy–Y": 3.91, "Y–Y": 3.91}, "lowest_mixture_of_other_formulas": [{"formula": "LiYS2", "space_group": "R-3m", "share_of_atoms": 0.667, "formation_energy_eV_per_atom": -2.123, "structure_is_from": "the Materials Project"}, {"formula": "LiDyS2", "space_group": "R-3m", "share_of_atoms": 0.333, "formation_energy_eV_per_atom": -2.126, "structure_is_from": "the Materials Project"}], "energy_above_that_mixture_meV_per_atom": 0}, "notes_on_the_results": {"notes": ["Through its 6 S, each Li shares edges with 6 Li, 2 Dy and 4 Y, and corners with 2 Dy and 4 Y. Through its 6 S, Dy shares edges with 6 Li and 6 Y, and corners with 6 Li. Through its 6 S, Y shares edges with 6 Li, 3 Dy and 3 Y, and corners with 6 Li.", "No moments survive from a start with parallel spins.", "The band gap is indirect, from a point near k = (0, 0.22, 0) to the zone-boundary point k = (0.5, 0.5, −0.5). The least direct gap lies at a point near k = (0.47, 0.52, −0.48). Here k is in the reciprocal axes of the conventional cell."]}, "run_times": {"relaxation_and_ground_state": ["The learned potential PET-OMat, first guess at the structure, which DFT may not use (12 atoms): 8 s on 4 vCPUs (Intel Xeon).", "Our DFT code, r²SCAN single point, 2 runs (12 atoms): 21 s (36 k-points, spin-polarised) and 29 s (180 k-points) on 4 vCPUs (Intel Xeon).", "Our DFT code, r²SCAN relaxation (12 atoms, 36 k-points, 6 steps): 17 s on 4 vCPUs (Intel Xeon).", "Our DFT code, r²SCAN single point with band energies (12 atoms, 36 k-points, bands at 98 k-points): 4 s on 16 vCPUs (AMD EPYC).", "Our DFT code, r²SCAN single point with band energies, 2 runs (12 atoms, 36 k-points): 15 s (bands at 51 k-points) and 19 s (bands at 34 k-points) on 4 vCPUs (Intel Xeon).", "Together these used 8.3 vCPU-minutes."]}}